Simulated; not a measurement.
{"formula": "Y6AuSe5", "space_group": "C2/m", "property": "orbital make-up of the electronic states", "method": {"name": "r²SCAN, with Löwdin's projections of the states", "program": "our DFT code", "known_error": "In our tests on 61 crystals, our DFT code and VASP agreed within 0.05 eV on a centre and 1 point on a share nine times in ten, but another choice of orbitals often changes a share by 10 to 60% of itself, and typically moves a centre by 0.1 eV, or by 0.3 for an early metal's d and 0.7 for a metal's p."}, "notes": ["Our DFT code projects the states on free atoms' orbitals, made orthogonal by Löwdin's method, and our own script averages over energy, so counts and shares are approximate.", "A shell's centre is the mean energy of the middle 80% of its filled states, over all its element's atoms, and its marks are the means around their 10% and 90% points. Its count includes its share of the bonds, so a formally empty shell has one too.", "Energies are from the Fermi level, and states are counted down to −12 eV, or −17 for Y 4d and Se 4p. A shell may have gaps between its marks, so its centre is a mean and needn't be a level. Weight in a distant band can pull a mark far out, and the centre too.", "Densities of states are of both spins, and are converged to about 5%, except beside narrow peaks and in dips. Those at the Fermi level are averaged over about 0.1 eV, so beside a steep edge they take in its tail.", "The rest of the states lies in shells that aren't named, such as most elements' outer s, or in no orbital, as between the atoms. Most metals' empty p shells aren't projected on, so their neighbours' counts and shares take in part of that weight.", "The d shell of Y is wide enough to take in part of the neighbours' states, so its weight in the filled states and at the Fermi level can be too high.", "These states are calculated without spin–orbit coupling, which would split Au 5d and Se 4p."], "structure": {"cell": {"a": 7.132, "b": 12.313, "c": 7.106, "beta": 109.36}, "sites": [["Y", "4i", 0.2434, 0, 0.7545], ["Y", "8j", 0.2435, 0.1627, 0.2431], ["Au", "2a", 0, 0, 0], ["Se", "2d", 0, 0.5, 0.5], ["Se", "4g", 0, 0.3344, 0], ["Se", "4h", 0, 0.1719, 0.5]], "relaxed_in": "r²SCAN", "starting_structure": "a calculated one from the Alexandria database"}, "values": {"filled_shells": {"Y 4d": {"electrons_per_atom": 2.2, "centre_eV": null, "lower_mark_eV": null, "upper_mark_eV": -0.4}, "Au 5d": {"electrons_per_atom": 9.4, "centre_eV": -5.42, "lower_mark_eV": -5.7, "upper_mark_eV": -4.7}, "Se 4p": {"electrons_per_atom": 4.6, "centre_eV": -4.92, "lower_mark_eV": -6.1, "upper_mark_eV": -4.0}}, "states_at_the_fermi_level_per_eV_per_atom": 0.31, "mean_states_per_eV_per_atom_in_ranges_from_the_fermi_level": {"−1.5 to 0 eV": 0.39, "−0.3 to 0 eV": 0.3, "0 to 0.3 eV": 0.32, "0 to 1.5 eV": 0.52}, "shares_at_the_fermi_level_percent": {"Y 4d": 76, "Se 4p": 8, "Au 5d": 2, "the rest": 14}, "states_at_the_fermi_level_per_eV_per_atom_of_its_element": {"Y 4d": 0.47, "Au 5d": 0.063, "Se 4p": 0.06}}, "ground_state": {"method": "r²SCAN", "program": "our DFT code", "energy_above_hull_meV_per_atom": 0, "magnetic_order": "none"}, "notes_on_the_results": {"notes": ["Part of Y 4d lies far down, among the s bands, which pull its lower mark down to −9.3 eV, and can pull its centre too, which comes out at −3.27 eV, so neither is given as a value.", "Within 1.5 eV of the Fermi level the density of states, per eV and atom and averaged over about 0.1 eV, is highest (0.82) at the upper end of that range. Unaveraged, it is under 0.002, as in a gap or a very light band, from about −3.63 to −1.23 eV."]}, "run_times": {"this_property": ["Our DFT code, r²SCAN single point with density of states (12 atoms, 6×6×6 k-mesh, 1,210-point k-mesh for the density of states): 68 s on 16 vCPUs (AMD EPYC)."]}}